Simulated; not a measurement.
{"formula": "Si3N4", "crystal": "β-Si3N4", "space_group": "P6_3/m", "property": "how much a point defect lowers the lattice thermal conductivity", "of": {"defect": "C between the atoms", "charge": -2, "unpaired_electrons": 0, "masses_amu": {"C": 12.0}, "1e20_per_cm3_as_percent_of_the_atoms": 0.1}, "series": ["Defects between the atoms in β-Si3N4, at a charge of −2, as scatterers of heat", "C between the atoms in β-Si3N4, at each charge, as a scatterer of heat", "C between the atoms in different crystals, at a charge of −2, as a scatterer of heat"], "method": {"programs": "VASP 6.6.1 for the forces, phono3py 4.13 for three-phonon scattering and the Boltzmann equation, FourPhonon 1.3 for four-phonon scattering, and our own scripts for the sum over the three lowest branches, isotope scattering (by Tamura's formula), relaxations, force constants and T-matrix", "steps": ["The defect's spin and starting structure were taken from a separate search of ours in VASP, among several structures. By that search's energies in r²SCAN, set against HSE06's band edges, this is its stable charge for Fermi levels from 3.63 to 4.58 eV above the valence-band top, in a gap of 5.77 eV.", "It was relaxed in r²SCAN in supercells of 84 and 210 sites, and from r²SCAN's structure in HSE06 and in PBEsol in 84, each at that method's own lattice constants, in a uniform background charge. Its distances and stretching constants are given for the large supercell in r²SCAN, and for the small one in the other two.", "In each of those, force constants were calculated for the guest and its first neighbours, and for any far-moved or spin-bearing atoms and their neighbours, by moves of ±0.02 Å, with symmetry used for equivalent atoms. In r²SCAN's small supercell that was done for the nearest 19 atoms, out to about the second neighbours, and every method takes the outer ones' part from there. HSE06 and PBEsol take the change from the small supercell to the large one from r²SCAN. Further out, to about 9 Å, the change in the force constants comes from the defect's strain and the pure crystal's third-order constants.", "Each phonon's rate of scattering is the T-matrix's, which holds to all orders for one defect in an endless crystal (after Mingo and others, 2010). It's averaged over the defect's orientations, multiplied by the concentration, and added to the phonon's other rates. A rate that is given for a frequency is a weighted mean over the phonons within about 12% of it, each scaled to it as the fourth power (or within about 20% and as the square, for the pure crystal's). So near a sharp resonance it can be far from the rate at that very frequency. Mass and bonds interfere, so their separate parts don't add up to the whole. A resonance here is a frequency at which one scattering channel's phase shift rises through an odd multiple of π/2, where that channel scatters as strongly as it can. It may be sharp or very broad, and is counted only if the shift goes on by at least 0.1π before it falls back. The shifts are found with the crystal's spectrum smoothed over about 0.2% of its highest frequency, so a resonance that needs a sharper feature of that spectrum, such as a flat band's edge, isn't counted. In 200 tests on coarser grids of frequencies and wavevectors, 96% gave the same result within 3%. In the others the lowest resonance moved by up to 60%, or was found on only one grid.", "The pure crystal was relaxed in each method, at 0 K and with no thermal expansion. HSE06's was relaxed in r²SCAN with the hybrid's change in the forces and stress added, as found in a supercell of 84 atoms.", "Its harmonic force constants come from moving each atom by ±0.02 Å, in r²SCAN in a supercell of 210 atoms. HSE06's and PBEsol's are those, plus the method's own difference from r²SCAN in 84 atoms. Each supercell has one k-point, away from Γ, and a cutoff of 420 eV. The dipoles' long-range part has VASP's Born charges in PBEsol, and the electronic permittivity in r²SCAN from our DFT code. It's multiplied by 1.01 in HSE06 and 0.93 in PBEsol, as fitted to their distant force constants.", "Its third- and fourth-order constants were fitted to the forces in small, randomly shaken supercells, in r²SCAN and in PBEsol. HSE06 has no fit of its own. It takes r²SCAN's, with the third order multiplied by 1.01, the ratio of the two methods' cubic forces in one shaken supercell.", "The conductivity is the lattice's alone, with three-phonon, four-phonon and natural isotope scattering, and is a mean over directions unless one is named. Relaxation times were summed over a mesh of 1,701 wavevectors, except in the three lowest branches, which our own script summed over 6,000 distinct ones that crowd towards Γ. There the three- and four-phonon rates are interpolated, with the three-phonon ones near Γ calculated on meshes two and four times as fine. For longer waves than were calculated, both are taken to fall as the square of the frequency. What the full solution of the Boltzmann equation adds to the relaxation times' result was taken from a mesh of 275 wavevectors, and the tunnelling between branches was added."], "known_error": "This method missed our pass mark against measurements at 300 K. For 11 impurities that give few free carriers, r²SCAN's added thermal resistivity is typically off by a factor of 1.6, either way, where the mark was 1.5. The worst three are off by 2.5 to 3, and the conductivity itself typically by 22%. Of 21 pairs of their samples that differ clearly, 15 are in the right order. A twelfth impurity gave no result. No interstitial is in that check. It's much worse for dopants that give free carriers. For five in Si, 3C-SiC and GaN, the measured added resistivity is typically four times r²SCAN's, and can be far more, probably because the carriers' own scattering is left out. So these values aren't those of a crystal with that many free carriers. The change in the force constants is cut off beyond the nearest atoms, in every method alike. Against r²SCAN's own forces for a frozen sound wave, on ten dopants, that put the bonds' part of the scattering off by about 10% in the middle of the acoustic band, and by a typical factor of 1.5 (2.7 at worst) at the lowest frequencies tested, either way. Against published calculations of 12 defects, r²SCAN's added resistivity is within 40% for nine. For three shallow dopants it's about two to four times smaller than theirs, which we haven't explained."}, "results": {"r²SCAN": {"mean_conductivity_at_300_K_without_free_carriers_W_per_m_K": {"pure": 208, "1e17 per cm³": 208, "1e18 per cm³": 203, "1e19 per cm³": 172, "1e20 per cm³": 85.4, "1e21 per cm³": 31.4}, "defects_per_cm3_that_lower_it_by": {"a tenth": 5e+18, "half": 6.1e+19}, "with_1e20_defects_per_cm3": {"fall_at_300_K_percent": 59, "added_thermal_resistivity_at_300_K_m_K_per_kW": 6.9, "conductivity_at_300_K_with_part_of_the_scattering_W_per_m_K": {"the change of the bonds alone, as if the guest had no mass": 88.3}, "other_conductivities_W_per_m_K": {"across c, at 300 K": {"pure": 143, "with_defects": 65.5}, "along c, at 300 K": {"pure": 337, "with_defects": 125}, "at 200 K": {"pure": 395, "with_defects": 121}, "at 400 K": {"pure": 137, "with_defects": 68.0}, "at 600 K": {"pure": 80.8, "with_defects": 49.5}, "with boundaries that limit free paths to 20 nm, at 300 K": {"pure": 25.1, "with_defects": 17.4}, "with boundaries that limit free paths to 100 nm, at 300 K": {"pure": 66.8, "with_defects": 32.4}, "with boundaries that limit free paths to 1000 nm, at 300 K": {"pure": 143, "with_defects": 51.9}}, "below_which_half_of_the_heat_is_carried_by_relaxation_times_at_300_K": {"frequency_THz": {"pure": 5.0}, "free_path_nm": {"pure": 260}}, "mean_scattering_rates_of_phonons_at_300_K_per_ns": {"2 THz": {"by_the_defects": 2.6, "by_their_bonds_alone": 2.5, "in_the_pure_crystal": 5.8}, "3 THz": {"by_the_defects": 33, "by_their_bonds_alone": 29, "in_the_pure_crystal": 13}, "4 THz": {"by_the_defects": 65, "by_their_bonds_alone": 51, "in_the_pure_crystal": 17}, "6 THz": {"by_the_defects": 110, "by_their_bonds_alone": 110, "in_the_pure_crystal": 37}, "8 THz": {"by_the_defects": 130, "by_their_bonds_alone": 130, "in_the_pure_crystal": 52}, "12 THz": {"by_the_defects": 140, "by_their_bonds_alone": 140, "in_the_pure_crystal": 86}}}, "lowest_resonance": {"frequency_THz": 5.2}, "the_guest's_neighbours": [{"to": "1 N", "distance_Å": 1.5, "stretching_constant_eV_per_Å2": 16.4}, {"to": "1 Si", "distance_Å": 1.79, "stretching_constant_eV_per_Å2": 17.9}, {"to": "1 Si", "distance_Å": 1.81, "stretching_constant_eV_per_Å2": 17.9}, {"to": "1 Si", "distance_Å": 1.83, "stretching_constant_eV_per_Å2": 14.9}], "principal_stiffnesses_against_moving_that_atom_alone_eV_per_Å2": {"C": [20.1, 35.0, 38.9]}}, "HSE06": {"mean_conductivity_at_300_K_without_free_carriers_W_per_m_K": {"pure": 207, "1e17 per cm³": 207, "1e18 per cm³": 203, "1e19 per cm³": 174, "1e20 per cm³": 90.1, "1e21 per cm³": 34.2}, "defects_per_cm3_that_lower_it_by": {"a tenth": 5.6e+18, "half": 7e+19}, "with_1e20_defects_per_cm3": {"fall_at_300_K_percent": 57, "added_thermal_resistivity_at_300_K_m_K_per_kW": 6.3, "conductivity_at_300_K_with_part_of_the_scattering_W_per_m_K": {"the change of the bonds alone, as if the guest had no mass": 93.2}, "other_conductivities_W_per_m_K": {"across c, at 300 K": {"pure": 143, "with_defects": 69.7}, "along c, at 300 K": {"pure": 336, "with_defects": 131}, "at 200 K": {"pure": 391, "with_defects": 129}, "at 400 K": {"pure": 137, "with_defects": 71.3}, "at 600 K": {"pure": 81.0, "with_defects": 51.4}, "with boundaries that limit free paths to 20 nm, at 300 K": {"pure": 25.3, "with_defects": 17.6}, "with boundaries that limit free paths to 100 nm, at 300 K": {"pure": 67.2, "with_defects": 33.1}, "with boundaries that limit free paths to 1000 nm, at 300 K": {"pure": 143, "with_defects": 54.8}}, "below_which_half_of_the_heat_is_carried_by_relaxation_times_at_300_K": {"frequency_THz": {"pure": 5.0}, "free_path_nm": {"pure": 260}}, "mean_scattering_rates_of_phonons_at_300_K_per_ns": {"2 THz": {"by_the_defects": 1.8, "by_their_bonds_alone": 1.7, "in_the_pure_crystal": 6.0}, "3 THz": {"by_the_defects": 22, "by_their_bonds_alone": 19, "in_the_pure_crystal": 13}, "4 THz": {"by_the_defects": 44, "by_their_bonds_alone": 35, "in_the_pure_crystal": 17}, "6 THz": {"by_the_defects": 120, "by_their_bonds_alone": 110, "in_the_pure_crystal": 37}, "8 THz": {"by_the_defects": 140, "by_their_bonds_alone": 130, "in_the_pure_crystal": 53}, "12 THz": {"by_the_defects": 140, "by_their_bonds_alone": 140, "in_the_pure_crystal": 86}}}, "lowest_resonance": {"frequency_THz": 5.2}, "the_guest's_neighbours": [{"to": "1 N", "distance_Å": 1.49, "stretching_constant_eV_per_Å2": 19.5}, {"to": "2 Si", "distance_Å": 1.8, "stretching_constant_eV_per_Å2": 18.0}, {"to": "1 Si", "distance_Å": 1.83, "stretching_constant_eV_per_Å2": 15.1}], "principal_stiffnesses_against_moving_that_atom_alone_eV_per_Å2": {"C": [22.8, 36.3, 39.0]}}, "PBEsol": {"mean_conductivity_at_300_K_without_free_carriers_W_per_m_K": {"pure": 165, "1e17 per cm³": 164, "1e18 per cm³": 162, "1e19 per cm³": 142, "1e20 per cm³": 76.5, "1e21 per cm³": 28.9}, "defects_per_cm3_that_lower_it_by": {"a tenth": 6.6e+18, "half": 8.3e+19}, "with_1e20_defects_per_cm3": {"fall_at_300_K_percent": 54, "added_thermal_resistivity_at_300_K_m_K_per_kW": 7.0, "conductivity_at_300_K_with_part_of_the_scattering_W_per_m_K": {"the change of the bonds alone, as if the guest had no mass": 79.2}, "other_conductivities_W_per_m_K": {"across c, at 300 K": {"pure": 113, "with_defects": 58.8}, "along c, at 300 K": {"pure": 267, "with_defects": 112}, "at 200 K": {"pure": 306, "with_defects": 107}, "at 400 K": {"pure": 110, "with_defects": 60.6}, "at 600 K": {"pure": 65.5, "with_defects": 43.5}, "with boundaries that limit free paths to 20 nm, at 300 K": {"pure": 23.3, "with_defects": 16.3}, "with boundaries that limit free paths to 100 nm, at 300 K": {"pure": 59.0, "with_defects": 30.3}, "with boundaries that limit free paths to 1000 nm, at 300 K": {"pure": 118, "with_defects": 49.5}}, "below_which_half_of_the_heat_is_carried_by_relaxation_times_at_300_K": {"frequency_THz": {"pure": 4.9}, "free_path_nm": {"pure": 210}}, "mean_scattering_rates_of_phonons_at_300_K_per_ns": {"2 THz": {"by_the_defects": 2.3, "by_their_bonds_alone": 2.2, "in_the_pure_crystal": 7.8}, "3 THz": {"by_the_defects": 22, "by_their_bonds_alone": 19, "in_the_pure_crystal": 17}, "4 THz": {"by_the_defects": 42, "by_their_bonds_alone": 33, "in_the_pure_crystal": 21}, "6 THz": {"by_the_defects": 120, "by_their_bonds_alone": 110, "in_the_pure_crystal": 45}, "8 THz": {"by_the_defects": 140, "by_their_bonds_alone": 140, "in_the_pure_crystal": 66}, "12 THz": {"by_the_defects": 140, "by_their_bonds_alone": 140, "in_the_pure_crystal": 110}}}, "lowest_resonance": {"frequency_THz": 5.0}, "the_guest's_neighbours": [{"to": "1 N", "distance_Å": 1.49, "stretching_constant_eV_per_Å2": 17.4}, {"to": "2 Si", "distance_Å": 1.81, "stretching_constant_eV_per_Å2": 17.0}, {"to": "1 Si", "distance_Å": 1.84, "stretching_constant_eV_per_Å2": 14.3}], "principal_stiffnesses_against_moving_that_atom_alone_eV_per_Å2": {"C": [20.7, 33.6, 36.2]}}}, "agreement": "At 300 K, 1e20 of these defects per cm³ lower the mean conductivity by 59% in r²SCAN, 57% in HSE06 and 54% in PBEsol. So the methods agree closely on the added resistivity, whose largest value is 1.12 times the smallest. The lowest resonance is at 5.2 THz in r²SCAN, 5.2 THz in HSE06 and 5.0 THz in PBEsol.", "structure": {"host": {"cell_in_Å": {"r²SCAN": {"a": 7.605, "c": 2.906}, "HSE06": {"a": 7.598, "c": 2.902}, "PBEsol": {"a": 7.626, "c": 2.911}}, "sites_in_r²SCAN": [["Si", "6h", 0.1754, 0.406, 0.25], ["N", "2c", 0.3333, 0.6667, 0.25], ["N", "6h", 0.3303, 0.299, 0.25]], "starting_structure": "a measured one from the Crystallography Open Database"}, "the_guest's_place_in_r²SCAN_as_fractions_of_the_cell": [0.643, 0.677, 0.739], "nearby_atoms_in_r²SCAN_in_Å_from_the_guest_with_x_along_a_and_y_in_the_plane_of_a_and_b": [["C", 0.0, 0.0, 0.0], ["N", -0.69, -1.21, 0.57], ["Si", -0.77, 0.62, -1.5], ["Si", -0.79, 0.58, 1.52], ["Si", 1.73, -0.6, 0.02], ["N", 1.53, -2.31, 0.01], ["N", -2.35, -0.06, -1.49], ["Si", -0.17, -2.84, 0.13], ["N", -0.91, 2.35, -1.44], ["N", 2.52, -0.05, -1.44], ["N", -2.43, 0.03, 1.63], ["N", 2.52, -0.08, 1.5], ["N", -0.92, 2.35, 1.5], ["N", 0.11, 0.17, -2.94], ["N", 0.11, 0.2, 2.98], ["N", -0.98, -2.63, -1.49], ["Si", -2.31, -1.71, 1.39], ["Si", -2.49, -1.79, -1.42], ["Si", 1.68, -0.55, -2.88]]}, "notes": {"on all the methods": ["These values are for this defect alone, spread at random, with no clusters or precipitates. The higher concentrations may be far more than the crystal can dissolve.", "A charged defect comes with free carriers or with other defects that balance its charge, and their own scattering is left out, as is any heat that carriers conduct. For a shallow dopant, the free carriers can scatter more than the dopant does.", "The charge's pull on the ions is included only within the supercell. In 16 tests in r²SCAN, carrying it on to 11 Å by Coulomb's law typically raised the added resistivity by about 10% (from −4 to +21%), so it's probably a little low here, unless other charges screen that pull. The rates at the lowest frequencies typically rose by half, and at most nearly threefold, while some others fell. In 56 more tests it moved the lowest resonance by over 10% in about a tenth, and at most by a factor of two.", "Spin–orbit coupling is left out.", "In r²SCAN, the added resistivity at 1e20 per cm³ changes by 1.2% without the finest mesh of wavevectors, by relaxation times, and by 0.98% if the second neighbours' own force constants come from the strain alone.", "Our conductivity of pure β-Si3N4 is about twice the measured one in r²SCAN and HSE06, and 1.5 times in PBEsol. Li and others (1999) found 69 W/(m K) across c and 180 along it, in single grains of a ceramic, and Tatsumi, Togo and Tanaka (arXiv:1612.08480), who quote that, calculated nearly the same. We haven't explained the gap, though fresh force constants in PBEsol gave our own value again within 5%. So our conductivities, and the shares by which defects lower them, may be much too high.", "The pure crystal's own force constants and scattering rates were calculated once beforehand, in 600 core-hours, which the runs below leave out.", "VASP prints its BRMIX warning once in a charged cell's first, rough run, since that starts from neutral atoms' density. That one is harmless."]}, "run_times": ["r²SCAN relaxation in VASP (85 atoms): 490 s on 16 vCPUs (AMD EPYC).", "r²SCAN force constants in VASP, 3 runs (85 atoms): 1,027 to 1,450 s each on 16 vCPUs (AMD EPYC, Intel Xeon).", "the change in the force constants, and the supercell's stability, 4 runs: 1 to 2 s each on 4 vCPUs (AMD EPYC, Intel Xeon).", "r²SCAN relaxation in VASP (211 atoms): 1,088 s on 32 vCPUs (AMD EPYC).", "r²SCAN force constants in VASP, 9 runs (211 atoms): 804 to 1,927 s each on 32 vCPUs (AMD EPYC, Intel Xeon).", "the T-matrix, and the Boltzmann equation in phono3py, 3 runs: 148 to 202 s each on 16 vCPUs (AMD EPYC).", "the scattering's phase shifts, for any resonances, 3 runs: 65 to 101 s each on 16 vCPUs (AMD EPYC, Intel Xeon).", "HSE06 relaxation in VASP (85 atoms): 555 s on 16 vCPUs (AMD EPYC).", "HSE06 force constants in VASP, 5 runs (85 atoms): 1,248 to 3,172 s each on 16 vCPUs (AMD EPYC, Intel Xeon).", "PBEsol relaxation in VASP (85 atoms): 186 s on 16 vCPUs (AMD EPYC).", "PBEsol force constants in VASP (85 atoms): 1,387 s on 16 vCPUs (AMD EPYC)."]}